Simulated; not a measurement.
{"formula": "BiMnNbO5", "space_group": "P-1", "property": "Bader charges", "method": {"name": "r²SCAN+U (U = 1.7 eV on Mn), with Bader's analysis of the density", "program": "our DFT code", "known_error": "In our tests on over 100 crystals, our DFT code's and VASP's mean charges of an element differed by 0.01 e in the median, and by about 0.3 e at most, in perchlorates, where our DFT code's match a calculation with all the electrons."}, "notes": ["Sites are numbered by element in the order of the structure's list, and are given only where an element's atoms differ by 0.05 e or more.", "A Bader charge is not an oxidation state: in a salt it's usually smaller, and in an alloy it also counts how the atoms share the space.", "Our own script averages the atoms' charges, and gives any maximum of the density on a bond between two like atoms of a non-metal or metalloid to those atoms.", "The values leave out spin–orbit coupling.", "The remaining notes are on the crystal's structure and ground state.", "In our tests on oxides, the gap in r²SCAN with a U missed measured ones by 0.5 eV on average, and was about as often too wide as too narrow.", "With spin–orbit coupling a gap in r²SCAN+U is usually too narrow, so it needn't be nearer the real one than the gap without.", "r²SCAN+U can choose the wrong magnetic order, or give one to a crystal that really has none."], "caution": "The crystal's structure or ground state is in some doubt; see the notes after the results.", "structure": {"cell": {"a": 5.435, "b": 7.114, "c": 7.24, "alpha": 109.85, "beta": 107.92, "gamma": 95.36}, "sites": [["Bi", "2i", 0.0909, 0.2492, 0.0295], ["Mn", "2i", 0.3318, 0.8707, 0.7385], ["Nb", "2i", 0.3417, 0.3147, 0.6091], ["O", "2i", 0.0778, 0.2827, 0.3559], ["O", "2i", 0.2242, 0.1565, 0.7384], ["O", "2i", 0.2623, 0.0009, 0.0511], ["O", "2i", 0.3693, 0.7613, 0.4403], ["O", "2i", 0.4546, 0.5925, 0.7894]], "relaxed_in": "r²SCAN+U (U = 1.7 eV on Mn)", "starting_structure": "a calculated one from the Open Quantum Materials Database"}, "values": {"mean_charges_e": {"Bi": 1.92, "Mn": 1.59, "Nb": 2.69, "O": -1.24}, "charges_of_unlike_sites_e": {"O1": -1.25, "O2": -1.24, "O3": -1.27, "O4": -1.18, "O5": -1.25}, "mean_basin_volumes_Å3": {"Bi": 21.7, "Mn": 10.1, "Nb": 11.8, "O": 15.7}}, "ground_state": {"method": "r²SCAN+U", "program": "our DFT code", "energy_above_hull_meV_per_atom": 48, "magnetic_order": "antiferromagnetic"}, "notes_on_the_results": {"notes": ["The remaining notes are on the crystal's structure and ground state.", "The ground state's band edges weren't searched for again with spin–orbit coupling, so its gap with that may be too wide."]}, "run_times": {"this_property": ["Our DFT code, r²SCAN+U single point with Bader charges (32 atoms, 105 k-points, spin-polarised): 76 s on 16 vCPUs (AMD EPYC)."]}}